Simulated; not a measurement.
{"formula": "CaLa2N2", "space_group": "Immm", "property": "band gap", "method": {"name": "HSE06, without phonons or spin–orbit coupling", "program": "dft", "known_error": "In our tests HSE06 left no gap in two magnets that are measured to have one of about 1 eV or more."}, "notes": ["The calculation keeps the crystal's symmetry, so it could miss a gap that needs orbitals or charges to order, or atoms to pair."], "caution": "The crystal's structure or ground state is in some doubt; see the notes after the results.", "structure": {"cell": {"a": 3.662, "b": 5.413, "c": 11.102}, "sites": [["Ca", "2a", 0, 0, 0], ["La", "4i", 0, 0, 0.3158], ["N", "4j", 0.5, 0, 0.1737]], "relaxed_in": "r²SCAN", "starting_structure": "a calculated one from the Alexandria database"}, "values": {"band_gap_eV": 0.0}, "ground_state": {"method": "r²SCAN", "program": "dft", "energy_above_hull_meV_per_atom": 109, "band_gap_eV": 0.0, "magnetic_order": "ferromagnetic", "kind_of_order_is_decided_in_this_method": false}, "notes_on_the_results": {"notes": ["Neither spin has a gap at the Fermi level in HSE06.", "The remaining notes are on the crystal's structure and ground state.", "The magnetic order is undecided, since no order with opposed spins was tried. DFT often gives a metal weak moments that the real one lacks, so this one's may not be real."]}, "run_times": {"this_property": ["HSE06 single point with band energies (5 atoms, 135 k-points, bands at 6 k-points, spin-polarised): 27 s on 16 vCPUs (AMD EPYC)."]}}